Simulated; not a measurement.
{"formula": "Sc4Pd3Pt", "space_group": "R-3m", "property": "orbital make-up of the electronic states", "method": {"name": "r²SCAN, with Löwdin's projections of the states", "program": "our DFT code", "known_error": "In our tests on 61 crystals, our DFT code and VASP agreed within 0.05 eV on a centre and 1 point on a share nine times in ten, but another choice of orbitals often changes a share by 10 to 60% of itself, and typically moves a centre by 0.1 eV, or by 0.3 for an early metal's d and 0.7 for a metal's p."}, "notes": ["Our DFT code projects the states on free atoms' orbitals, made orthogonal by Löwdin's method, and our own script averages over energy, so counts and shares are approximate.", "A shell's centre is the mean energy of the middle 80% of its filled states, over all its element's atoms, and its marks are the means around their 10% and 90% points. Its count includes its share of the bonds, so a formally empty shell has one too.", "Energies are from the Fermi level, and states are counted down to −12 eV, or −17 for Sc 3d. A shell may have gaps between its marks, so its centre is a mean and needn't be a level. Weight in a distant band can pull a mark far out, and the centre too.", "Densities of states are of both spins, and are converged to about 5%, except beside narrow peaks and in dips. Those at the Fermi level are averaged over about 0.1 eV, so beside a steep edge they take in its tail.", "The rest of the states lies in shells that aren't named, such as most elements' outer s, or in no orbital, as between the atoms. Most metals' empty p shells aren't projected on, so their neighbours' counts and shares take in part of that weight.", "The d shell of Sc is wide enough to take in part of the neighbours' states, so its weight in the filled states and at the Fermi level can be too high.", "These states are calculated without spin–orbit coupling, which would split Pt 5d."], "structure": {"cell": {"a": 4.652, "c": 22.8}, "sites": [["Sc", "6c", 0, 0, 0.1257], ["Sc", "6c", 0, 0, 0.3757], ["Pd", "3a", 0, 0, 0], ["Pd", "6c", 0, 0, 0.251], ["Pt", "3b", 0, 0, 0.5]], "relaxed_in": "r²SCAN", "starting_structure": "a calculated one from the Alexandria database"}, "values": {"filled_shells": {"Sc 3d": {"electrons_per_atom": 1.8, "centre_eV": -2.63, "lower_mark_eV": -4.8, "upper_mark_eV": -0.3}, "Pd 4d": {"electrons_per_atom": 9.3, "centre_eV": -3.68, "lower_mark_eV": -4.6, "upper_mark_eV": -2.5}, "Pt 5d": {"electrons_per_atom": 9.0, "centre_eV": -3.96, "lower_mark_eV": -4.8, "upper_mark_eV": -2.6}}, "states_at_the_fermi_level_per_eV_per_atom": 0.6, "mean_states_per_eV_per_atom_in_ranges_from_the_fermi_level": {"−1.5 to 0 eV": 0.46, "−0.3 to 0 eV": 0.56, "0 to 0.3 eV": 0.66, "0 to 1.5 eV": 1.12}, "shares_at_the_fermi_level_percent": {"Sc 3d": 53, "Pd 4d": 13, "Pt 5d": 4, "the rest": 29}, "states_at_the_fermi_level_per_eV_per_atom_of_its_element": {"Sc 3d": 0.64, "Pd 4d": 0.21, "Pt 5d": 0.2}}, "ground_state": {"method": "r²SCAN", "program": "our DFT code", "energy_above_hull_meV_per_atom": 0, "magnetic_order": "none"}, "notes_on_the_results": {"notes": ["Within 1.5 eV of the Fermi level the density of states, per eV and atom and averaged over about 0.1 eV, is highest (1.64) at +1.10 eV. Within 1.5 eV of the Fermi level it is lowest (0.34) at the lower end of that range."]}, "run_times": {"this_property": ["Our DFT code, r²SCAN single point with density of states (8 atoms, 9×9×9 k-mesh, 17×17×17 k-mesh for the density of states): 28 s on 16 vCPUs (AMD EPYC)."]}}